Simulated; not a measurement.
{"formula": "VBe12", "space_group": "I4/mmm", "property": "Bader charges", "method": {"name": "r²SCAN, with Bader's analysis of the density", "program": "our DFT code", "known_error": "In our tests on over 100 crystals, our DFT code's and VASP's mean charges of an element differed by 0.01 e in the median, and by about 0.3 e at most, in perchlorates, where our DFT code's match a calculation with all the electrons."}, "notes": ["Sites are numbered by element in the order of the structure's list, and are given only where an element's atoms differ by 0.05 e or more.", "A Bader charge is not an oxidation state: in a salt it's usually smaller, and in an alloy it also counts how the atoms share the space.", "Our own script averages the atoms' charges, and gives any maximum of the density on a bond between two like atoms of a non-metal or metalloid to those atoms.", "Electrons between the atoms, as in an electride, count as an atom's unless the density has a maximum there.", "The remaining notes are on the crystal's structure and ground state.", "r²SCAN can give a metal moments that are too large, or that the real one lacks, and can choose the wrong order."], "structure": {"cell": {"a": 7.213, "c": 4.139}, "sites": [["V", "2a", 0, 0, 0], ["Be", "8f", 0.25, 0.25, 0.25], ["Be", "8i", 0.3488, 0, 0], ["Be", "8j", 0.2884, 0.5, 0]], "relaxed_in": "r²SCAN", "starting_structure": "a calculated one from the Materials Project"}, "values": {"mean_charges_e": {"V": 0.84, "Be": 1.04}, "charges_of_unlike_sites_e": {"Be1": 1.18, "Be2": 0.87, "Be3": 1.05}, "mean_basin_volumes_Å3": {"V": 11.1, "Be": 4.0}, "electrons_outside_the_atoms_per_formula_unit": 13.26}, "ground_state": {"method": "r²SCAN", "program": "our DFT code", "energy_above_hull_meV_per_atom": 0, "magnetic_order": "antiferromagnetic"}, "notes_on_the_results": {"notes": ["The density has maxima away from the nuclei, whose 13.26 electrons per formula unit belong to no atom.", "The basins leave out 45% of the cell, where the density is under 0.001 electrons per bohr³ or belongs to no atom."]}, "run_times": {"this_property": ["Our DFT code, r²SCAN single point with Bader charges (26 atoms, 400 k-points, spin-polarised): 79 s on 16 vCPUs (AMD EPYC)."]}}